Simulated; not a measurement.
{"material": "amorphous SiO₂/largely crystalline HfO₂ with an oxide layer of 75% Te and 25% Dy", "family": "dipole layers between amorphous silica and largely crystalline hafnia", "design": {"dopant": "Te", "codopant": "Dy", "share": 25}, "added_cations_1e14_per_cm2": {"Dy": 1.81, "Te": 5.44}, "method": "Learned potentials made this structure. NEP89 quenched the two films, and PET-MAD relaxed them, and then, with every mass set to 25 u, melted the middle of the stack at 5000 K, held it at 3200 K for 4.5 ps, cooled it to 1400 K in 9 ps and then to 100 K, and relaxed it. r²SCAN in our DFT code at 500 eV (PAW, Γ point, dipole correction) then relaxed it for up to 12 steps, towards 0.12 eV/Å. Atoms tagged 0 stayed where the potentials put them, and those tagged 2 moved as one body. The undoped stacks' and crystalline oxides' values were calculated beforehand in our DFT code, with the same PAW files. A threshold shift is the vacuum step of a blank, which is the same stack with a layer of HfO₂, less this stack's. The learned potential is poor for open 4f shells, so it melted Y in place of Dy, and only the DFT relaxation tells the two apart. There Dy is trivalent, with its 4f electrons held in the core, so their levels are left out of the gap.", "check_against_measurements": "This method missed its check: for six elements, differences between mean shifts were 0.32 V off, where 0.25 was allowed and predicting no change gives 0.44. That supports a large change's direction, and not its size. The other quantities are unchecked. Measured with Dy alone, in other stacks: about −0.25 V from a 1 nm cap, of which an unknown share reached the interface (Van Elshocht et al., Journal of Vacuum Science and Technology B 27, 209, 2009). No measured shift was compared for Te.", "limits": "There is no silicon channel, gate metal or fixed charge, and the layer was put at the interface by hand. The potentials have no explicit long-range electrostatics. PET-MAD's energies favour large dipoles more than r²SCAN's do, so it probably exaggerates differences between layers. The slab's free faces can set its gap. The melt's height is fixed by an assumed volume for each oxide, which the added thickness mostly repeats.", "note": "This is one small glass. Its step scatters from glass to glass by 0.6 to 1.2 V, depending on the layer, so only the mean of many is a prediction. A state's shares are as our DFT code divides it among the atoms, and another division would give other shares.", "caution": "Some of these results are doubtful; see the notes after them.", "zero_of_the_shifts": "The blank only adds HfO₂ to HfO₂, which should shift nothing, yet its vacuum step lies 0.26 ± 0.05 V from that of the stack with no layer, for an unknown cause. So the zero of these shifts is unsure by about that much, and those from the blank were mostly more negative than the measured ones.", "threshold_shift_of_all_cells_V": {"mean": -0.775, "standard_error": 0.076, "cells": 127, "mean_from_the_stack_with_no_layer": -0.503}, "r2SCAN": {"vacuum_step_hafnia_less_silica_eV": -1.129, "slab_gap_eV": 3.214, "highest_filled_state_shares": {"Si": 0.03, "O": 0.73, "Hf": 0.01, "Te": 0.22, "Dy": 0.01}, "lowest_empty_state_shares": {"Si": 0.03, "O": 0.48, "Hf": 0.02, "Te": 0.46, "Dy": 0.0}, "threshold_shift_V": 0.508, "largest_force_left_eV_per_angstrom": 0.129, "dopants": {"Dy": {"effective_coordination_number": 5.87, "oxygen_bond_angstrom": 2.284, "share_of_its_oxygens_on_Si": 0.15, "share_of_its_oxygens_on_Hf": 0.77}, "Te": {"effective_coordination_number": 3.42, "oxygen_bond_angstrom": 1.935, "share_of_its_oxygens_on_Si": 0.41, "share_of_its_oxygens_on_Hf": 0.5}}, "Si_O_Si_bridges": 41, "oxygens_on_one_Si": 14, "O_O_bonds": 0}, "structure_from_the_learned_potentials": {"cell_angstrom": [10.5, 10.5, 30.0], "elements": "Si O O Si Si O O O O Si O O O Si O Si O Si O O O O Si O Si Si Si Si O O Si O O O Si Si Si Si O O O O Si O O O Si O O O O O O O O Si O O O O O O O O O Si O Si O Si O Si O O O Hf O O Hf O Hf Hf Hf O O Hf Hf O Hf O O O Hf O Hf O O O O O Hf Hf O O Hf O Hf O O O O O O Hf Hf O O Hf O O O O O Hf O Hf O O O Hf O Hf O O O Hf Hf O O Hf O O O O O O O O Te Te O Te O Dy O O O O Dy O O Te O O Te O Te", "tags": "01111010111010101101110001110011001101001000010100111111110111100010000121221121212121122221121111212221221111211112212212112222221221121211212111111111111111111111111", "positions_angstrom": [[6.169, 8.598, 8.571], [9.604, 2.602, 12.406], [9.414, 3.088, 9.875], [9.633, 10.045, 11.12], [5.584, 1.755, 11.62], [3.147, 6.063, 6.811], [2.824, 4.921, 10.849], [7.966, 6.501, 6.068], [5.617, 7.961, 9.958], [8.436, 6.065, 11.989], [7.77, 7.846, 15.24], [3.481, 0.656, 8.231], [5.529, 0.997, 13.008], [1.668, 5.991, 7.502], [5.39, 8.533, 12.546], [1.436, 3.488, 6.202], [1.762, 2.628, 11.808], [0.258, 7.802, 17.742], [7.749, 8.847, 8.762], [3.018, 6.014, 16.28], [5.168, 0.947, 10.265], [0.343, 0.315, 11.943], [9.06, 3.06, 6.548], [9.16, 4.525, 7.192], [2.323, 1.757, 8.419], [8.522, 3.076, 11.267], [2.632, 5.05, 15.07], [2.302, 6.412, 10.529], [2.502, 4.258, 5.189], [5.231, 5.897, 5.411], [8.889, 7.901, 9.459], [7.115, 2.289, 11.319], [0.892, 1.212, 8.94], [1.892, 6.64, 8.981], [4.913, 7.549, 11.356], [1.972, 2.015, 15.332], [6.396, 6.218, 6.555], [0.542, 1.83, 12.549], [6.425, 4.864, 7.493], [9.197, 1.808, 7.581], [7.351, 6.833, 12.911], [5.918, 7.503, 7.411], [6.14, 3.351, 6.916], [2.119, 2.193, 6.866], [5.834, 2.175, 7.985], [2.92, 2.831, 9.449], [3.899, 4.96, 5.839], [3.328, 7.563, 11.008], [10.445, 3.09, 5.608], [4.702, 3.563, 6.166], [9.681, 5.84, 12.999], [3.894, 3.813, 19.221], [1.007, 6.573, 11.464], [0.862, 1.754, 14.135], [7.997, 4.584, 11.581], [2.993, 3.329, 10.987], [2.012, 3.633, 15.619], [9.096, 0.648, 10.04], [7.493, 2.953, 6.033], [5.129, 5.988, 11.845], [8.468, 6.981, 10.706], [10.069, 8.836, 10.091], [1.742, 8.476, 17.896], [9.209, 6.753, 8.399], [0.376, 6.528, 6.581], [5.028, 0.92, 8.65], [8.532, 9.468, 12.179], [9.854, 1.72, 9.064], [5.696, 10.062, 8.15], [9.309, 6.097, 6.951], [1.32, 4.409, 7.562], [0.632, 6.518, 13.015], [7.346, 10.297, 22.993], [7.241, 9.025, 19.316], [2.093, 2.561, 24.759], [5.597, 3.933, 23.283], [4.324, 1.214, 18.893], [9.688, 8.898, 18.158], [3.848, 6.516, 24.386], [0.143, 7.427, 16.142], [2.096, 3.931, 23.286], [7.365, 2.359, 20.733], [9.096, 9.183, 23.286], [5.511, 8.957, 21.185], [5.599, 5.371, 24.81], [5.649, 5.047, 19.339], [9.073, 4.984, 19.417], [7.345, 7.771, 22.802], [0.348, 6.518, 24.386], [0.343, 7.77, 22.801], [9.096, 7.812, 24.759], [0.445, 8.093, 13.446], [0.361, 7.599, 20.781], [5.598, 0.121, 24.809], [5.608, 10.252, 19.544], [5.906, 4.679, 17.319], [5.647, 3.728, 21.08], [9.025, 1.189, 20.945], [2.093, 7.811, 24.761], [2.126, 3.741, 21.04], [2.095, 9.182, 23.287], [7.348, 6.518, 24.385], [3.841, 7.77, 22.803], [3.401, 1.537, 14.679], [0.346, 1.268, 24.384], [0.346, 10.295, 22.996], [0.345, 2.216, 20.566], [5.543, 6.484, 20.821], [0.156, 6.599, 18.846], [0.187, 0.754, 19.106], [0.342, 2.519, 22.799], [5.666, 1.127, 21.038], [5.916, 1.25, 15.837], [6.885, 6.291, 16.372], [7.318, 7.543, 20.657], [9.096, 0.121, 24.809], [3.84, 2.519, 22.8], [3.677, 7.841, 17.084], [0.348, 5.047, 22.996], [2.097, 0.12, 24.81], [2.056, 6.326, 20.784], [5.594, 2.562, 24.755], [2.207, 1.283, 20.51], [3.934, 2.288, 20.641], [2.099, 5.37, 24.811], [3.847, 1.268, 24.384], [9.094, 2.562, 24.755], [3.847, 5.046, 22.996], [5.594, 7.812, 24.757], [9.097, 3.933, 23.284], [2.014, 8.816, 21.117], [7.347, 1.269, 24.382], [3.846, 10.295, 22.996], [9.255, 8.97, 21.034], [7.625, 4.61, 15.058], [5.596, 9.183, 23.285], [3.801, 7.69, 20.645], [7.342, 2.522, 22.799], [3.793, 6.348, 18.955], [8.95, 10.294, 19.419], [9.098, 5.371, 24.809], [9.137, 6.408, 20.903], [7.347, 5.048, 22.993], [0.148, 3.692, 19.193], [8.829, 2.589, 16.537], [4.015, 8.979, 19.084], [7.362, 6.246, 19.065], [1.642, 1.183, 16.633], [2.273, 4.927, 19.39], [0.901, 8.899, 15.092], [8.847, 5.326, 17.209], [4.72, 0.168, 14.927], [5.585, 7.526, 17.147], [2.34, 0.209, 18.426], [9.012, 3.731, 21.155], [7.386, 3.686, 19.177], [1.522, 5.718, 14.062], [4.009, 9.902, 16.657], [6.766, 2.604, 17.22], [7.288, 1.04, 18.928], [2.651, 8.357, 15.132], [7.17, 8.66, 13.56], [5.558, 6.277, 14.785], [3.758, 4.55, 13.975], [5.533, 4.987, 13.438], [4.465, 3.012, 11.612], [9.335, 4.184, 15.731]]}, "structure_after_r2SCAN": {"cell_angstrom": [10.5, 10.5, 30.0], "elements": "Si O O Si Si O O O O Si O O O Si O Si O Si O O O O Si O Si Si Si Si O O Si O O O Si Si Si Si O O O O Si O O O Si O O O O O O O O Si O O O O O O O O O Si O Si O Si O Si O O O Hf O O Hf O Hf Hf Hf O O Hf Hf O Hf O O O Hf O Hf O O O O O Hf Hf O O Hf O Hf O O O O O O Hf Hf O O Hf O O O O O Hf O Hf O O O Hf O Hf O O O Hf Hf O O Hf O O O O O O O O Te Te O Te O Dy O O O O Dy O O Te O O Te O Te", "tags": "01111010111010101101110001110011001101001000010100111111110111100010000121221121212121122221121111212221221111211112212212112222221221121211212111111111111111111111111", "positions_angstrom": [[6.169, 8.598, 8.571], [9.558, 2.707, 12.342], [9.462, 3.139, 9.819], [9.674, 10.103, 11.095], [5.611, 1.941, 11.521], [3.147, 6.063, 6.811], [2.812, 5.001, 10.812], [7.966, 6.501, 6.068], [5.532, 8.001, 9.925], [8.392, 6.258, 11.998], [7.814, 8.105, 14.987], [3.481, 0.656, 8.231], [5.666, 1.276, 12.953], [1.668, 5.991, 7.502], [5.239, 8.727, 12.455], [1.436, 3.488, 6.202], [1.728, 2.73, 11.7], [0.303, 8.358, 17.572], [7.749, 8.847, 8.762], [2.953, 6.375, 16.211], [5.166, 1.005, 10.261], [0.342, 0.434, 11.935], [9.06, 3.06, 6.548], [9.16, 4.525, 7.192], [2.323, 1.757, 8.419], [8.533, 3.234, 11.18], [2.569, 5.335, 15.068], [2.226, 6.466, 10.541], [2.502, 4.258, 5.189], [5.231, 5.897, 5.411], [8.943, 7.958, 9.418], [7.097, 2.514, 11.117], [0.892, 1.212, 8.94], [1.892, 6.64, 8.981], [4.776, 7.694, 11.318], [1.961, 2.29, 15.236], [6.396, 6.218, 6.555], [0.513, 1.986, 12.475], [6.425, 4.864, 7.493], [9.197, 1.808, 7.581], [7.188, 7.038, 12.739], [5.918, 7.503, 7.411], [6.14, 3.351, 6.916], [2.119, 2.193, 6.866], [5.834, 2.175, 7.985], [2.926, 2.881, 9.388], [3.899, 4.96, 5.839], [3.18, 7.686, 11.003], [10.445, 3.09, 5.608], [4.702, 3.563, 6.166], [9.549, 6.22, 13.134], [3.794, 4.465, 18.977], [0.906, 6.526, 11.461], [0.836, 2.042, 14.054], [8.101, 4.745, 11.581], [2.978, 3.417, 10.91], [1.991, 3.891, 15.626], [9.068, 0.689, 10.044], [7.493, 2.953, 6.033], [4.996, 6.138, 11.802], [8.535, 7.107, 10.694], [10.124, 8.922, 10.029], [1.813, 8.89, 17.714], [9.209, 6.753, 8.399], [0.376, 6.528, 6.581], [5.028, 0.92, 8.65], [8.608, 9.503, 12.162], [9.854, 1.72, 9.064], [5.696, 10.062, 8.15], [9.309, 6.097, 6.951], [1.32, 4.409, 7.562], [0.566, 6.743, 13.011], [7.236, 11.06, 22.696], [7.203, 9.711, 18.962], [1.982, 3.325, 24.461], [5.486, 4.696, 22.986], [4.094, 1.786, 18.68], [10.002, 9.403, 18.522], [3.738, 7.28, 24.089], [-0.03, 8.287, 15.981], [1.986, 4.695, 22.988], [7.235, 3.057, 20.46], [8.985, 9.947, 22.989], [5.455, 9.682, 20.883], [5.488, 6.135, 24.512], [5.546, 5.697, 19.111], [8.99, 5.651, 19.14], [7.234, 8.535, 22.504], [0.238, 7.282, 24.089], [0.233, 8.534, 22.504], [8.985, 8.576, 24.462], [0.589, 8.358, 13.252], [0.211, 8.381, 20.424], [5.487, 0.885, 24.511], [5.521, 10.928, 19.232], [5.756, 5.234, 17.112], [5.548, 4.434, 20.813], [8.906, 1.895, 20.712], [1.983, 8.575, 24.464], [2.003, 4.47, 20.753], [1.985, 9.946, 22.99], [7.237, 7.281, 24.088], [3.73, 8.534, 22.505], [3.38, 1.863, 14.524], [0.236, 2.032, 24.086], [0.236, 11.059, 22.698], [0.232, 2.938, 20.317], [5.486, 7.186, 20.558], [0.092, 7.059, 18.515], [0.07, 1.483, 18.866], [0.232, 3.283, 22.502], [5.554, 1.836, 20.731], [5.867, 1.734, 15.761], [6.838, 6.754, 16.246], [7.232, 8.261, 20.351], [8.986, 0.885, 24.512], [3.729, 3.283, 22.503], [3.673, 8.305, 16.872], [0.237, 5.811, 22.699], [1.986, 0.884, 24.513], [1.928, 7.055, 20.44], [5.483, 3.326, 24.457], [2.062, 1.977, 20.345], [3.8, 2.952, 20.37], [1.988, 6.133, 24.514], [3.736, 2.032, 24.087], [8.983, 3.326, 24.458], [3.736, 5.81, 22.698], [5.483, 8.576, 24.46], [8.986, 4.697, 22.986], [1.91, 9.574, 20.757], [7.236, 2.033, 24.085], [3.735, 11.059, 22.699], [9.059, 9.717, 20.853], [7.493, 4.764, 15.053], [5.485, 9.947, 22.988], [3.707, 8.343, 20.387], [7.231, 3.286, 22.502], [3.761, 6.968, 18.725], [8.865, 11.03, 19.234], [8.987, 6.135, 24.512], [9.036, 7.153, 20.569], [7.237, 5.812, 22.696], [0.064, 4.359, 18.908], [8.916, 3.009, 16.511], [3.989, 9.561, 18.835], [7.268, 6.912, 18.722], [1.585, 1.346, 16.448], [2.16, 5.603, 19.08], [0.979, 9.426, 14.751], [8.81, 5.812, 16.94], [4.761, 0.57, 14.855], [5.598, 8.104, 16.875], [2.193, 0.64, 18.413], [8.92, 4.449, 20.869], [7.3, 4.354, 18.909], [1.38, 5.952, 14.122], [3.996, 10.375, 16.51], [6.758, 3.254, 16.927], [7.19, 1.734, 18.68], [2.648, 8.732, 14.977], [7.082, 8.892, 13.393], [5.491, 6.624, 14.659], [3.666, 4.858, 13.941], [5.444, 5.252, 13.417], [4.448, 3.134, 11.534], [9.298, 4.546, 15.572]]}, "notes_on_the_results": {"known_limit": "Where our DFT code holds a lanthanide's 4f shell in the core, it uses pslibrary's PAW files with an added f projector. That projector was set by agreement with VASP, so a repeat in VASP isn't wholly independent. "}, "run_times": ["melt and quench of 2 cells with the learned potential PET-MAD, 64 runs (167 atoms): 2,079 to 9,464 s each on 4 vCPUs (AMD EPYC, Intel Xeon).", "r²SCAN relaxation in our DFT code, 127 runs (167 atoms): 166 to 764 s each on 16 vCPUs (AMD EPYC, Intel Xeon).", "HSE06 single point in our DFT code, 4 runs (167 atoms): 463 to 773 s each on 16 vCPUs (AMD EPYC)."]}